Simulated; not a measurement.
{"formula": "BaYAgSe3", "space_group": "Cmcm", "property": "orbital make-up of the electronic states", "method": {"name": "r²SCAN+rVV10, with Löwdin's projections of the states", "program": "our DFT code", "known_error": "In our tests on 61 crystals, our DFT code and VASP agreed within 0.05 eV on a centre and 1 point on a share nine times in ten, but another choice of orbitals often changes a share by 10 to 60% of itself, and typically moves a centre by 0.1 eV, or by 0.3 for an early metal's d and 0.7 for a metal's p."}, "notes": ["Our DFT code projects the states on free atoms' orbitals, made orthogonal by Löwdin's method, and our own script averages over energy, so counts and shares are approximate.", "A shell's centre is the mean energy of the middle 80% of its filled states, over all its element's atoms, and its marks are the means around their 10% and 90% points. Its count includes its share of the bonds, so a formally empty shell has one too.", "Energies are from the valence-band top, and states are counted down to −12 eV, or −17 for Ba 5p, Y 4d and Se 4p. A shell may have gaps between its marks, so its centre is a mean and needn't be a level. Weight in a distant band can pull a mark far out, and the centre too.", "The shares of the highest filled and the lowest empty state are means over any states that are degenerate with them. Those within 0.3 eV can differ, since a flatter band nearby can outweigh that state.", "The rest of the states lies in shells that aren't named, such as most elements' outer s, or in no orbital, as between the atoms. Most metals' empty p shells aren't projected on, so their neighbours' counts and shares take in part of that weight.", "The empty d shell of Ba is projected on for the shares, and not for the counts.", "The d shells of Ba and Y are wide enough to take in part of the neighbours' states, so their weight in the filled states can be too high.", "These states are calculated without spin–orbit coupling, which would split Ba 5p and Se 4p.", "The remaining notes are on the crystal's structure and ground state.", "r²SCAN+rVV10 puts Cu's and Ag's filled d levels too high, so such a compound's gap is typically 0.6 to 1.1 eV too narrow, and can close."], "structure": {"cell": {"a": 4.252, "b": 14.1, "c": 10.679}, "sites": [["Ag", "4c", 0, 0.4683, 0.25], ["Ba", "4c", 0, 0.7504, 0.25], ["Y", "4a", 0, 0, 0], ["Se", "4c", 0, 0.0787, 0.25], ["Se", "8f", 0, 0.3629, 0.0494]], "relaxed_in": "r²SCAN+rVV10", "starting_structure": "a measured one from the Crystallography Open Database"}, "values": {"filled_shells": {"Ag 4d": {"electrons_per_atom": 9.8, "centre_eV": -4.0, "lower_mark_eV": -4.7, "upper_mark_eV": -1.7}, "Ba 5p": {"electrons_per_atom": 6.0, "centre_eV": -12.89, "lower_mark_eV": -13.6, "upper_mark_eV": -12.0}, "Y 4d": {"electrons_per_atom": 1.8, "centre_eV": null, "lower_mark_eV": null, "upper_mark_eV": -1.2}, "Se 4p": {"electrons_per_atom": 5.0, "centre_eV": -2.25, "lower_mark_eV": -4.4, "upper_mark_eV": -0.8}}, "shares_within_0.3_eV_of_the_valence_band_top_percent": {"Se 4p": 80, "Ag 4d": 14, "Ba 5d": 2, "Y 4d": 2, "the rest": 2}, "shares_within_0.3_eV_of_the_conduction_band_bottom_percent": {"Y 4d": 51, "Ba 5d": 33, "Se 4p": 6, "Ag 4d": 2, "the rest": 7}, "shares_of_the_highest_filled_state_percent": {"Se 4p": 84, "Ag 4d": 14, "Ba 5d": 1, "the rest": 1}, "shares_of_the_lowest_empty_state_percent": {"Y 4d": 50, "Ba 5d": 34, "Se 4p": 5, "Ag 4d": 3, "the rest": 7}}, "ground_state": {"method": "r²SCAN+rVV10", "program": "our DFT code", "energy_above_hull_meV_per_atom": 0, "magnetic_order": "none"}, "notes_on_the_results": {"notes": ["Part of Y 4d lies far down, among the s bands, which pull its lower mark down to −10.8 eV, and can pull its centre too, which comes out at −3.17 eV, so neither is given as a value.", "The highest energy at which Ba 5p holds most of the states is −12.62 eV, with no empty range between that and the next filled states."]}, "run_times": {"this_property": ["Our DFT code, r²SCAN+rVV10 single point with density of states, 2 runs (12 atoms, 108 k-points, 1,176-point k-mesh for the density of states): 45 to 51 s each on 16 vCPUs (AMD EPYC).", "Of these, the runs added for the analysis of the shells used 12 vCPU-minutes.", "Of these, the runs added for the analysis of the band edges used 14 vCPU-minutes."]}}